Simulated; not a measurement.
{"formula": "InSb", "space_group": "F-43m", "property": "a dopant's or impurity's charge states, levels and formation energy", "of": {"defect": "Sc on In's site"}, "series": ["Guests on In's site in InSb (F-43m)", "Sc on In's site in different crystals"], "results": {"r²SCAN+rVV10": {"method": {"name": "r²SCAN+rVV10 supercell at one k-point, searched from several starting structures in PBEsol, corrected for its size, and set against HSE06's band edges, with the energies of the states that are stable or nearly so from a larger supercell of 128 atoms at four k-points", "program": "VASP 6.6.1 for the supercells and the alignment of the band edges, and our DFT code for the host's permittivities, gap in HSE06 and competing phases, with our own scripts for the search, the relaxations and the size correction", "known_error": "As it's run here, against 16 measured levels of s and p elements on a site (12 in Si or Ge), this method was 0.09 eV off on average, or 7% of the gap (34% at worst), where guessing mid-gap is 31% off. That passed our mark. It gave no value for 2 more. For impurities of all sorts it missed our pass mark in Ge, since it lacked over a fifth of the levels and it often mistook the change from one guest to another: 29 levels were 24% of the gap off on average, and mostly too high. The tests of the method as it's run here weren't blind: the calculation, and our rules for which values count, were refined after results on those cases had been seen, though nothing was fitted to them. Formation energies were checked only for 8 interstitial 3d metals in Si, and were 0.43 eV (16%) from measured ones on average, and mostly too low.", "formation_energies": "They are VASP's, all lowered by 0.03 eV, which is our DFT code's difference from it on single points at a charge of 0, each with its own elements. That is because VASP's PAW files here are lighter."}, "values": {"host_band_gap_in_HSE06_eV": 0.36, "stable_charges": [0], "transition_levels": [], "formation_energy_with_fermi_level_at_valence_band_top_eV": {"0": 1.27}, "formation_energy_with_fermi_level_in_mid_gap_eV": 1.27, "growth_for_these_energies": {"favours_the_defect": "most", "chemical_potentials_from_elements_at_0_K_eV": {"Sc": -2.27, "In": -0.41}, "in_equilibrium_with": ["solid ScSb from the Materials Project"]}}, "bader_charges": {"method": "Bader's partition of r²SCAN+rVV10's density in our DFT code, on VASP's structures and spins, in units of e. They are usually much smaller than formal charges.", "by_the_cell's_charge": {"0": {"guest": 1.59, "atom_that_it_replaces": 0.53, "nearest_neighbours": [{"element": "Sb", "count": 4, "mean_charge": -0.81, "in_the_perfect_crystal": -0.53}]}}}, "second_code": {"method": "Our DFT code repeated the stable states in r²SCAN+rVV10 as single points on VASP's structures and spins, with its own PAW files and its own energies of the elements. It then searched each for a lower electronic state, with the spin free and the atoms held. The structures, the band edges, any change in a larger supercell and any hydrogen-like estimate are taken from the first calculation, so those aren't checked.", "formation_energy_from_the_elements_in_mid_gap": {"VASP_eV": -0.56, "dft_eV": -0.59, "difference_as_percent": -5.9}, "search_by_charge": {"0": "It found no state more than 0.05 eV lower."}}}, "HSE06": {"method": {"name": "HSE06 supercell at one k-point, with the atoms relaxed from where r²SCAN+rVV10 left them after a search in PBEsol, and corrected for its size, with r²SCAN+rVV10's changes of energy in a larger supercell of 128 atoms at four k-points", "program": "Our DFT code, after the semilocal runs in VASP 6.6.1, with our own scripts for the search, the relaxations and the size correction", "known_error": "As it's run here, against 18 measured levels of s and p elements on a site (13 in Si or Ge), this method was 0.08 eV off on average, or 9% of the gap (36% at worst), and mostly too high, where guessing mid-gap is 32% off. That passed our mark. For impurities of all sorts it missed our pass mark in Ge, since it lacked over a fifth of the levels and it often mistook the change from one guest to another: 30 levels were 24% of the gap off on average, and mostly too high. The tests of the method as it's run here weren't blind: the calculation, and our rules for which values count, were refined after results on those cases had been seen, though nothing was fitted to them."}, "values": {"host_band_gap_eV": 0.36, "stable_charges": [0], "transition_levels": []}}, "DD-RSH-CAM": {"method": {"name": "DD-RSH-CAM supercell at one k-point, with the atoms relaxed from where r²SCAN+rVV10 left them after a search in PBEsol, and corrected for its size, with r²SCAN+rVV10's changes of energy in a larger supercell of 128 atoms at four k-points", "program": "Our DFT code, after the semilocal runs in VASP 6.6.1, with our own scripts for the search, the relaxations and the size correction", "known_error": "As it's run here, against 16 measured levels of s and p elements on a site (13 in Si or Ge), this method was 0.10 eV off on average, or 10% of the gap (42% at worst), and mostly too high, where guessing mid-gap is 31% off. That passed our mark. It gave no value for 2 more. For impurities of all sorts it missed our pass mark in Ge, since it lacked over a fifth of the levels and it often mistook the change from one guest to another: 30 levels were 23% of the gap off on average, and mostly too high. The tests of the method as it's run here weren't blind: the calculation, and our rules for which values count, were refined after results on those cases had been seen, though nothing was fitted to them."}, "values": {"host_band_gap_eV": 0.44, "stable_charges": [0], "transition_levels": []}}}, "agreement": "The functionals r²SCAN+rVV10, HSE06 and DD-RSH-CAM agree that this defect stays neutral, with no donor or acceptor level. These results aren't independent: the hybrids start from r²SCAN+rVV10's structures and spins, or from each other's, and try no other charge, and r²SCAN+rVV10 takes HSE06's band edges.", "formation_energy_from_the_elements_in_mid_gap": {"about": "The guest comes from its element at 0 K, and any atom that it replaces returns to its own, so no compound limits their chemical potentials. The Fermi level is in the middle of HSE06's gap, and each method has its own lowest charge there. The elements have r²SCAN's structures and magnetic orders in each method, but for weak moments and moves worth under 0.05 eV, and any change that r²SCAN found in a larger supercell is added in each. Unless it's noted otherwise, the r²SCAN and rev-vdW-DF2 values are VASP's, shifted by our DFT code's difference from it on single points in r²SCAN. The HSE06 value comes from the same code and supercells as its levels, with no dispersion forces. The rev-vdW-DF2 value comes from single points in VASP on r²SCAN's structures and spins, at each charge within 0.5 eV of the lowest in r²SCAN. HSE06's and rev-vdW-DF2's formation energies haven't been checked against measurements. HSE06's value rests on elemental Sc, and a hybrid is poorly suited to a metal with partly filled d bands.", "r²SCAN+rVV10": {"program": "VASP, shifted towards our DFT code", "charge": 0, "energy_eV": -0.59}, "HSE06": {"program": "our DFT code", "charge": 0, "energy_eV": -0.6, "by_charge_with_fermi_level_at_valence_band_top_eV": {"0": -0.6}}, "rev-vdW-DF2": {"program": "VASP, shifted towards our DFT code", "charge": 0, "energy_eV": -0.54}, "agreement": {"on_the_sign": "they agree", "spread_eV": 0.06, "spread_as_percent_of_the_mean_size": 10}}, "explaining_quantities": {"about": "These are for the first supercell, and the charges that came out stable, except those whose energy is only an estimate. Each functional relaxes from the last one's structure, and stops once it's predicted to gain under 8 meV more (16 in r²SCAN, after its first step), so distances may be a few hundredths of an Å off its own minimum, or still the last one's. One k-point can split bonds that should be equal, by as much as 6% for a soft centre in a narrow gap, and so a splitting of that size doesn't show a real distortion. A guest's move off its site may be false too. Orbitals are Kohn–Sham ones at the supercell's one k-point, which misses the band edges, and count from that functional's own valence-band top with no correction for the cell's charge, so they aren't transition levels. The nearest atoms needn't all be bonded.", "host_band_edges_on_r²SCAN+rVV10's_structure_with_the_mean_potentials_aligned": {"r²SCAN+rVV10": {"valence_band_top_eV": 0.0, "conduction_band_bottom_eV": 0.11}, "HSE06": {"valence_band_top_eV": -0.2, "conduction_band_bottom_eV": 0.16}}, "host_static_permittivity_in_HSE06_principal_values": [16.0, 16.0, 16.0], "r²SCAN+rVV10": {"moments_and_shares": "within VASP's atomic spheres", "nearest_atoms_of_the_replaced_atom_Å": {"Sb": [2.82, 2.82, 2.82, 2.82]}, "by_charge": {"0": {"no_atom_moved_in_this_functional": true, "nearest_atoms_Å": {"Sb": [2.81, 2.81, 2.82, 2.82]}, "guest_off_its_site_Å": 0.14, "largest_move_of_a_host_atom_Å": 0.11, "the_cell's_moment_μB": 0, "highest_filled_orbital": {"eV": -0.18, "percent_on_the_guest": 5}, "lowest_empty_orbital": {"eV": 1.15, "percent_on_the_guest": 24}}}}, "HSE06": {"moments_and_shares": "Hirshfeld's and Voronoi's, in our DFT code", "nearest_atoms_of_the_replaced_atom_Å": {"Sb": [2.82, 2.82, 2.82, 2.82]}, "by_charge": {"0": {"nearest_atoms_Å": {"Sb": [2.83, 2.83, 2.84, 2.85]}, "guest_off_its_site_Å": 0.13, "largest_move_of_a_host_atom_Å": 0.08, "the_cell's_moment_μB": 0, "highest_filled_orbital": {"eV": -0.23, "percent_on_the_guest": 3}, "lowest_empty_orbital": {"eV": 1.52, "percent_on_the_guest": 13}}}}, "DD-RSH-CAM": {"moments_and_shares": "Hirshfeld's and Voronoi's, in our DFT code", "nearest_atoms_of_the_replaced_atom_Å": {"Sb": [2.82, 2.82, 2.82, 2.82]}, "by_charge": {"0": {"nearest_atoms_Å": {"Sb": [2.83, 2.83, 2.84, 2.84]}, "guest_off_its_site_Å": 0.13, "largest_move_of_a_host_atom_Å": 0.08, "the_cell's_moment_μB": 0, "highest_filled_orbital": {"eV": -0.21, "percent_on_the_guest": 3}, "lowest_empty_orbital": {"eV": 1.53, "percent_on_the_guest": 12}}}}}, "structure": {"host": {"relaxed_in": "r²SCAN+rVV10", "relaxed_by": "our DFT code", "cell": {"a": 6.521}, "sites": [["In", "4a", 0, 0, 0], ["Sb", "4c", 0.25, 0.25, 0.25]], "starting_structure": "a measured one from the Crystallography Open Database"}, "defect_in_r²SCAN+rVV10": {"supercell_vectors_Å": [[9.781, 0.0, -9.781], [0.0, 9.781, -9.781], [9.781, 9.781, 0.0]], "the_16_nearest_atoms_from_the_guest_by_charge_Å": {"0": [["Sb", -1.65, -1.51, 1.69], ["Sb", 1.7, -1.51, -1.65], ["Sb", -1.56, 1.76, -1.55], ["Sb", 1.58, 1.73, 1.57], ["In", -3.26, -3.13, 0.02], ["In", 0.04, -3.14, -3.26], ["In", 0.02, -3.13, 3.3], ["In", 3.3, -3.13, 0.02], ["In", -3.23, 0.18, -3.22], ["In", 3.26, 0.19, 3.26], ["In", 3.3, 0.16, -3.25], ["In", -3.26, 0.16, 3.29], ["In", 0.01, 3.4, -3.23], ["In", -3.24, 3.4, 0.02], ["In", 0.03, 3.38, 3.26], ["In", 3.27, 3.39, 0.03]]}}}, "notes": {"on all the methods": ["Charges from +2 to −2 were calculated, in a supercell of 54 atoms whose images lie 13.8 Å apart. There, at one mean-value k-point, away from Γ, VASP relaxed 18 defect structures with PBEsol, and then, with r²SCAN+rVV10, the best at each charge that the defect held. A relaxation stops, often at its first step in the second functional, once it is predicted to gain under 4 meV more in the first or 8 meV in the second (16 after its first step), and that gain is counted. One that runs out of steps may have up to 50 meV left. The size correction (after Kumagai and Oba) uses a static permittivity of 16.0, from our DFT code's perturbation theory with HSE06. That permittivity may not be converged. Of the structures in PBEsol, 4 began from random distortions, at a charge of 0. Where PBEsol left other forms near the best there, the lowest few were relaxed in r²SCAN+rVV10 too. That stage found no clearly lower state that is counted.", "An electron that might trap itself beside it wasn't sought.", "Only the nearest neighbours are listed, so longer bonds may be left out.", "Every value leaves out spin–orbit coupling.", "The host was relaxed with its symmetry kept. On a coarser k-mesh that both codes took, VASP's gap with the supercell's PAW files differs from our DFT code's in HSE06 by +0.021 eV (+5.8%), and in DD-RSH-CAM by +0.098 eV (+22.5%). The conduction-band bottom is set by our DFT code's gap, so depths below it from VASP's cells would change by as much against VASP's own.", "DD-RSH-CAM's share of exact exchange comes from the electronic permittivity in HSE06, since r²SCAN nearly closes the gap, and wasn't made self-consistent. Fitted to the screening in the random-phase approximation on r²SCAN's bands, its inverse range is 1.12 Å⁻¹.", "Spin–orbit coupling closes the host's gap in r²SCAN, or nearly does, and may invert its bands, so that gap's change may understate how far the edges move.", "The search can still miss a lower structure. In 91 settled defects of a random sample, twelve further random starting structures at each charge that they held lowered the least energy at some Fermi level by over 0.1 eV in 11, in r²SCAN's first supercell. The median of those falls was 0.4 eV (17% of the gap), and the largest 1.9 eV. Counting unstable charges too, 27 of 424 states fell by over 0.1 eV. This record's values include no such further random structures.", "To scale any error here, 0.1 eV is 28% of this crystal's gap in HSE06. The tests and other runs of ours that the methods' notes cite mostly used earlier builds of the programs."], "on r²SCAN+rVV10": ["Aligned by the mean electrostatic potential, HSE06's valence-band top lies 0.20 eV below r²SCAN+rVV10's, and its conduction-band bottom 0.05 eV above r²SCAN+rVV10's, whose gap is 0.11 eV with the supercell's settings. Spin–orbit coupling is left out, and may narrow that gap by up to a few tenths of an eV. Unless it is said below, a deep level stays put while those edges move, so its depth changes by that edge's shift.", "With r²SCAN+rVV10, VASP also relaxed the states that are stable or nearly so in a larger supercell, of 128 atoms whose images lie 18.4 Å apart, and corrected them likewise. That changed their energies by +0.02 eV at 0. In that cell they and the perfect crystal were last relaxed with four k-points in place of one, which by itself changed their energies by up to 0.01 eV. The results include those changes, while the structures are the first cell's. Any other charge takes the change of the nearest one that was repeated. Counting from the valence-band top, the first cell alone gave no level in the gap.", "The defect is neutral at every Fermi level, with no level in the gap.", "At a charge of 0, it has 4 Sb at 2.81 Å, where In had 4 Sb at 2.82 Å.", "Where Sc has a partly filled d or f shell, its levels are less sure, since r²SCAN misplaces such a shell.", "With the Fermi level at the valence-band top, the formation energy is 2.72 eV at a charge of −1. By these runs that charge is never stable, and in a larger cell the defect may not keep it.", "The chemical potentials rest on energies at 0 K in r²SCAN+rVV10, by our DFT code, of the elements, the host and any competing phases, each relaxed within its symmetry and searched for lower magnetic states in small cells. Those phases were picked from lists of known and predicted crystals by earlier calculations and learned potentials' estimates, so one may have been missed. Unmeasured cells that seem to be only the host with a little of the guest weren't counted.", "The formation energy depends only on the difference between the two chemical potentials, and other pairs may give the same."], "on HSE06": ["Our DFT code then relaxed the perfect cell and two of the defect's structures in HSE06, on the same lattice but without dispersion forces. The perfect cell's atoms hardly moved. The valence-band top is the perfect cell's highest level, moved by HSE06's step from its k-point to the true top, and the gap of 0.4 eV is HSE06's by our DFT code. Spin–orbit coupling is left out, and may narrow that gap by up to a few tenths of an eV.", "At each structure's end our DFT code searched for a lower electronic state, with the net spin free. The atoms were held in that search, so it can miss a state that is lower only once they have moved. For the states that count it found none more than 0.03 eV lower.", "With r²SCAN+rVV10, VASP also relaxed the states that are stable or nearly so in a larger supercell, of 128 atoms whose images lie 18.4 Å apart, and corrected them likewise. That changed their energies by +0.02 eV at 0. In that cell they and the perfect crystal were last relaxed with four k-points in place of one, which by itself changed their energies by up to 0.01 eV. HSE06 wasn't run in that cell, and its energies at those charges are given the same changes. Any other charge takes the change of the nearest one that was repeated.", "The defect is neutral at every Fermi level, with no level found in the gap. No positive state was found to be stable in the gap. No negative state was found to be stable in the gap.", "Counting from the valence-band top, the study from r²SCAN+rVV10's energies, in the same gap, has no level in the gap.", "At a charge of 0, it has 4 Sb at 2.84 Å, where In had 4 Sb at 2.82 Å.", "The defect's own relaxation in HSE06 gained 0.01 eV at 0 and 0.07 eV at −1.", "Where Sc has a partly filled d or f shell, its levels are less sure, since its starting structures and spins come from semilocal functionals, and a hybrid too can misplace such a shell."], "on DD-RSH-CAM": ["Our DFT code then relaxed the perfect cell and two of the defect's structures in DD-RSH-CAM, on the same lattice but without dispersion forces. The perfect cell's atoms hardly moved. The valence-band top is the perfect cell's highest level, moved by DD-RSH-CAM's step from its k-point to the true top, and the gap of 0.4 eV is DD-RSH-CAM's by our DFT code. Spin–orbit coupling is left out, and may narrow that gap by up to a few tenths of an eV. DD-RSH-CAM's share of exact exchange falls from 100% at short range to 7% at long range, which is the inverse of the crystal's electronic permittivity, and is half way between at 0.4 Å.", "At each structure's end our DFT code searched for a lower electronic state, with the net spin free. The atoms were held in that search, so it can miss a state that is lower only once they have moved. For the states that count it found none more than 0.03 eV lower.", "With r²SCAN+rVV10, VASP also relaxed the states that are stable or nearly so in a larger supercell, of 128 atoms whose images lie 18.4 Å apart, and corrected them likewise. That changed their energies by +0.02 eV at 0. In that cell they and the perfect crystal were last relaxed with four k-points in place of one, which by itself changed their energies by up to 0.01 eV. DD-RSH-CAM wasn't run in that cell, and its energies at those charges are given the same changes. Any other charge takes the change of the nearest one that was repeated.", "The defect is neutral at every Fermi level, with no level found in the gap. No positive state was found to be stable in the gap. No negative state was found to be stable in the gap.", "Counting from the valence-band top, the study from r²SCAN+rVV10's energies, in HSE06's gap of 0.4 eV, has no level in the gap.", "At a charge of 0, it has 4 Sb at 2.83 Å, where In had 4 Sb at 2.82 Å.", "The defect's own relaxation in DD-RSH-CAM gained 0.00 eV at 0 and 0.01 eV at −1.", "Where Sc has a partly filled d or f shell, its levels are less sure, since its starting structures and spins come from semilocal functionals, and a hybrid too can misplace such a shell."]}, "run_times": ["HSE06 single point, with a search for lower states, in our DFT code (54 atoms): 195 s on 8 vCPUs (AMD EPYC).", "HSE06 relaxation, with a search for lower states, in our DFT code, 3 runs (54 atoms): 96 to 3,257 s each on 8 vCPUs (AMD EPYC, Intel Xeon).", "HSE06 band edges of the host in our DFT code (2 atoms): 6 s on 16 vCPUs (AMD EPYC).", "DD-RSH-CAM single point, with a search for lower states, in our DFT code (54 atoms): 255 s on 8 vCPUs (AMD EPYC).", "DD-RSH-CAM relaxation, with a search for lower states, in our DFT code, 3 runs (54 atoms): 141 to 1,789 s each on 8 vCPUs (AMD EPYC, Intel Xeon).", "DD-RSH-CAM band edges of the host in our DFT code (2 atoms): 6 s on 16 vCPUs (AMD EPYC).", "HSE06 single point of a reference in our DFT code, 2 runs (1 to 2 atoms): 15 to 18 s each on 8 vCPUs (AMD EPYC).", "r²SCAN+rVV10 single point, with a search for lower states, in our DFT code, 2 runs (54 atoms): 46 to 94 s each on 8 vCPUs (AMD EPYC, Intel Xeon).", "r²SCAN+rVV10 single point of a reference in our DFT code, 2 runs (1 to 2 atoms): 3 to 16 s each on 8 vCPUs (AMD EPYC, Intel Xeon)."]}